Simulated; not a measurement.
{"film": "amorphous Ga₂O₃", "defect": "an oxygen vacancy", "method": "Plane-wave PAW DFT in VASP 6.6.1, with the potentials In_d, Ga_d_GW, Zn, O and H, at 450 eV, in a periodic amorphous cell of about 72 metal atoms, made self-consistent at the one k-point (¼, ¼, ¼). Each run begins with a rough one in PBEsol, which in a charged cell gives a BRMIX warning, as it starts from neutral atoms. Every run is a single point at a structure that r²SCAN relaxed in our DFT code, in a cell that a learned potential had quenched. A defect's structure is a minimum from a search about one site. It needn't be the lowest there, nor its charge the stable one. The cell has one defect for about 100 O, and a uniform background cancels any charge. Its O are matched to the perfect film's by the least movement, which also names any vacant site, and a distance from the defect is from the nearest of that site and its H. r²SCAN and LAK are meta-GGAs, and HSE06 is a screened hybrid. A quadrupole coupling, as NMR sees it, is C_Q = eQV_zz/h, where V_zz is the largest principal value in size of the electric field gradient at the nucleus, with the atoms at rest and no spin. η is that tensor's asymmetry, from 0 to 1, and near 1 the sign of C_Q means little. Q is 2.85783 for ²H, −25.58 for ¹⁷O, 772 for ¹¹⁵In, 107 for ⁷¹Ga and 122 for ⁶⁷Zn, in mb (Pyykkö, Mol. Phys. 116, 1328, 2018), the last good to 8%. The cores are frozen, so their polarisation is left out. The atoms described are any H, any hydroxyl's O, the nearest metal to any H on metal and, where electrons are trapped, the nearby metal or pair of metals whose spheres gain most s electrons in r²SCAN. Beside an H, those must also match the metals that hold the electrons in our DFT code. If that leaves no O or no metal, the most changed one is added, which is that within 4 Å whose 1s level the defect moves most, up or down. In, Ga and Zn count as bonded to O within 2.65, 2.35 and 2.5 Å, and to H within 2.45, 2.2 and 2.25, and H to O within 1.3.", "film's_making": "The film is modelled by 8 cubic, periodic and stoichiometric cells of 180 atoms, with no surface and no hydrogen of their own. A learned potential cooled each from a melt, at 10 K/ps from 1,900 to 700 K, at no pressure. r²SCAN relaxed the cells to zero pressure, though a cube keeps a shear stress of about 1 GPa, and aged them: it put a vacancy (neutral, and +2) or a proton at each O, or a hydride beside each metal atom, relaxed, undid that and relaxed again, and kept any form that was over 0.04 eV lower with no O–O or metal–metal bond. A wider search can still find lower ones. A sputtered or ALD film isn't made so, and its structure may differ.", "known_errors": "Against PySCF's r²SCAN with all electrons in 11 small molecules, the gradients at In, Ga and Zn were on average 10 to 12% too small with the usual potentials, and 2 to 4% with semicore ones, which free the next s and p shells. With either they were about 4% too small at O, and 3% too large at H. In four cells of amorphous InGaZnO₄, semicore potentials raised In's by 10%, Ga's by 9% and Zn's by 4%. No value here is corrected for that. In five defects' cells with the usual potentials, a cutoff of 600 eV or four k-points moved an element's in r²SCAN by under 1% on average. No larger cell was tried, and no second code has repeated a film.", "lab_check": "Against seven measured couplings of Zn, Ga and O in crystalline oxides and hydroxides, r²SCAN's median miss was 20%, which misses our bar of 15%, LAK's 20% and HSE06's 18%. r²SCAN's were 20 to 26% too small at three Ga, 43% at the one Zn, and up to 17% too large at three O. With semicore potentials, which we tried afterwards, its median miss was 18%. We found none at In or H, or in a film.", "series": "Quadrupole couplings: oxygen vacancies in amorphous Ga₂O₃", "cell": {"name": "cell 3, site 104", "atoms_with_no_defect": "Ga72 O108", "side_Å": 12.74, "film's_density_g/cm³": 5.26}, "charge": "0", "metals_about_the_vacant_site_in_the_perfect_film": "Ga3", "atoms_within_4_Å_of_the_defect_or_described_below,_by_their_numbers_in_this_cell,_xyz_in_Å": "the vacant site: 0.00 0.00 0.00; Ga 22: -0.36 -0.92 -1.17; Ga 7: 1.46 -0.66 0.58; Ga 6: -0.97 1.39 1.14; O 171: 0.49 0.26 2.22; O 80: 0.59 2.44 0.51; O 175: -1.98 -0.23 1.76; O 85: 1.52 -2.11 -0.71; O 118: -2.15 1.81 -0.26; Ga 24: -0.67 -1.36 2.41; O 90: -2.02 -0.26 -1.99; O 158: 0.10 1.45 -2.58; O 116: 3.01 0.31 0.26; Ga 39: 0.52 2.78 -1.36; O 87: 0.60 -1.09 -2.91; O 166: -1.26 -2.63 -1.27; O 73: -0.50 -3.02 1.54; O 176: 2.23 -2.01 1.73; Ga 17: -3.39 0.41 -0.81; Ga 61: 3.41 1.14 -1.35; Ga 27: -1.55 0.89 -3.42; O 178: -1.95 2.68 2.14; O 130: -3.63 -1.55 -0.45", "nuclei": [{"nucleus": "¹⁷O of atom 171", "is": "the most changed O within 4 Å", "neighbours_(and_how_many_O_each_metal_has)": "Ga at 1.90 Å (4 O), Ga at 2.00 Å (4 O), Ga at 2.12 Å (4 O), Ga at 2.14 Å (5 O)", "from_the_defect_Å": 2.28, "in_the_perfect_film": "Ga at 1.85 Å (4 O), Ga at 1.94 Å (4 O), Ga at 1.99 Å (5 O)", "moved_from_there_Å": 0.3, "in_the_perfect_film_in_r²SCAN": {"C_Q_MHz": -4.86, "η": 0.99}, "C_Q_MHz": {"r²SCAN": -3.77, "LAK": -3.6, "HSE06": -3.89}, "η": {"r²SCAN": 0.21, "LAK": 0.23, "HSE06": 0.22}}, {"nucleus": "⁷¹Ga of atom 22", "is": "a metal with a share of the trapped electrons", "neighbours": "O at 1.94, 1.96, 2.00 and 2.28 Å; nearest metal Ga at 2.54 Å", "from_the_defect_Å": 1.53, "in_the_perfect_film": "O at 1.81, 1.86, 1.92, 1.94 and 2.10 Å; nearest metal Ga at 2.92 Å", "moved_from_there_Å": 0.3, "s_electrons_gained_in_r²SCAN": 0.12, "in_the_perfect_film_in_r²SCAN": {"C_Q_MHz": -17.1, "η": 0.13}, "C_Q_MHz": {"r²SCAN": -24.1, "LAK": -25.8, "HSE06": -25.1}, "η": {"r²SCAN": 0.28, "LAK": 0.26, "HSE06": 0.26}}, {"nucleus": "⁷¹Ga of atom 7", "is": "a metal with a share of the trapped electrons", "neighbours": "O at 1.86, 1.94, 1.94 and 2.12 Å; nearest metal Ga at 2.54 Å", "from_the_defect_Å": 1.7, "in_the_perfect_film": "O at 1.84, 1.87, 1.89, 1.99 and 1.99 Å; nearest metal Ga at 2.85 Å", "moved_from_there_Å": 0.24, "s_electrons_gained_in_r²SCAN": 0.06, "in_the_perfect_film_in_r²SCAN": {"C_Q_MHz": -17.0, "η": 0.4}, "C_Q_MHz": {"r²SCAN": -14.9, "LAK": -16.2, "HSE06": -15.6}, "η": {"r²SCAN": 0.59, "LAK": 0.54, "HSE06": 0.58}}], "other_atoms_within_4_Å": {"columns": "the atom (and its neighbours), its distance from the defect in Å, C_Q in MHz in the perfect film in r²SCAN, the same here in r²SCAN, LAK and HSE06, and η here in r²SCAN", "rows": ["Ga 6 (5 O) 2.05 -12.5 6.7 6.9 6.8 0.60", "O 80 (Ga3) 2.56 7.04 6.79 6.46 6.96 0.25", "O 175 (Ga3) 2.66 5.91 5.55 5.23 5.74 0.43", "O 85 (Ga4) 2.69 3.40 2.95 2.66 3.08 0.44", "O 118 (Ga3) 2.82 3.07 3.76 3.58 3.85 0.48", "Ga 24 (4 O) 2.85 20.8 24.0 24.2 24.6 0.74", "O 90 (Ga4) 2.85 3.86 3.05 2.93 3.14 0.22", "O 158 (Ga3) 2.96 5.96 5.16 4.91 5.33 0.71", "O 116 (Ga3) 3.04 5.80 6.07 5.69 6.27 0.16", "Ga 39 (4 O) 3.14 24.8 21.7 21.6 22.3 0.49", "O 87 (Ga4) 3.17 2.23 2.02 1.97 2.00 0.94", "O 166 (Ga3) 3.18 5.21 4.83 4.58 4.99 0.37", "O 73 (Ga3) 3.43 5.79 6.26 5.91 6.46 0.81", "O 176 (Ga3) 3.47 -3.49 -4.37 -4.15 -4.52 0.64", "Ga 17 (5 O) 3.51 20.9 22.6 22.7 23.0 0.46", "Ga 61 (4 O) 3.84 2.2 3.2 3.1 3.2 0.64", "Ga 27 (5 O) 3.86 -15.7 -14.0 -14.0 -14.4 0.99", "O 178 (Ga3) 3.94 6.33 6.04 5.69 6.22 0.17", "O 130 (Ga3) 3.98 4.75 4.57 4.29 4.70 0.56"]}, "run_times": ["r²SCAN ground state, with core levels and field gradients, in VASP, 2 runs (179 to 180 atoms): 475 to 605 s each on 16 vCPUs (AMD EPYC, Intel Xeon).", "LAK ground state, with core levels and field gradients, in VASP (179 atoms): 501 s on 16 vCPUs (AMD EPYC).", "HSE06 ground state, with core levels and field gradients, in VASP (179 atoms): 2,824 s on 16 vCPUs (Intel Xeon)."]}